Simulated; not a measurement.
{"formula": "SrAl2O4", "space_group": "P2_1", "property": "surface energy and band edges", "of": {"face": "(1 1 0)", "terminations": ["AlO, with AlO2 at 0.16 Å beneath it as cut", "Sr, with Sr2O4 at 0.23 Å, Sr at 0.45 Å and O at 0.86 Å beneath it as cut"]}, "method": {"name": "r²SCAN on a slab", "program": "dft"}, "notes": ["The slab's two sides differ, so its energy and stress are their means, and any pair of numbers is in the order of the terminations.", "The slab is bare and stoichiometric. A learned potential (PET-OMat) chose its cut.", "The remaining notes are on the crystal's structure and ground state.", "The gap in r²SCAN is typically 20 to 30% too narrow, by our tests."], "caution": "Some of these results are doubtful; see the notes after them.", "structure": {"cell": {"a": 5.163, "b": 8.809, "c": 8.446, "beta": 93.5}, "sites": [["Sr", "2a", 0.1991, 0, 0.0302], ["Sr", "2a", 0.2515, 0.993, 0.4898], ["Al", "2a", 0.2001, 0.3229, 0.3199], ["Al", "2a", 0.2224, 0.3247, 0.7081], ["Al", "2a", 0.2711, 0.6547, 0.2001], ["Al", "2a", 0.2882, 0.6619, 0.8099], ["O", "2a", 0.0626, 0.1983, 0.8284], ["O", "2a", 0.0977, 0.8275, 0.7941], ["O", "2a", 0.1015, 0.5092, 0.7323], ["O", "2a", 0.1182, 0.275, 0.513], ["O", "2a", 0.344, 0.5027, 0.3283], ["O", "2a", 0.3537, 0.6064, 0.0082], ["O", "2a", 0.4085, 0.1769, 0.2686], ["O", "2a", 0.4367, 0.8218, 0.264]], "relaxed_in": "r²SCAN", "starting_structure": "a measured one from the Crystallography Open Database", "slab": {"atoms": 140, "thickness_A": 22.2, "surface_cell": {"a": 8.45, "b": 10.21, "gamma": 88.2}}}, "values": {"mean_surface_energy_J_per_m2": null, "ionisation_energy_eV": null, "electron_affinity_eV": null}, "ground_state": {"method": "r²SCAN", "program": "dft", "energy_above_hull_meV_per_atom": 0, "magnetic_order": "none"}, "notes_on_the_results": {"notes": ["As cut, the slab has an electric field inside, from a polar cut or from charge that passes between its sides, and it wasn't relaxed. Another termination of this face needn't have one. Such a field tilts a slab's levels, and makes its energy depend on its thickness. So its figures are unreliable, and none is given as a value.", "The cut breaks 11.6 Sr–O (2.52 to 3.10 Å) and 4.6 Al–O (1.74 to 1.77 Å) bonds per nm², besides 1.2 Sr–O (3.24 Å) contacts, for the two new faces together."], "on_the_method": {"known_error": "None applies, since it gives no value."}}, "run_times": {"this_property": ["The learned potential PET-OMat, first guess at the structure, which DFT may not use (28 atoms): 14 s on 4 vCPUs (AMD EPYC).", "The learned potential PET-OMat, screening and relaxations of candidate slabs, 6 runs: from 2.3 min (at most 128 atoms, 1 face) to 8.6 min (at most 128 atoms, 13 faces) on 16 vCPUs, summing to 30 min.", "r²SCAN single point, 19 runs: from 11 s (56 atoms, 4 k-points, cell with vacuum) to 12 min (84 atoms, 77 k-points, cell with vacuum) on 16 vCPUs, summing to 48 min.", "r²SCAN single point, 5 runs (28 atoms): from 10 s (32 k-points) to 35 s (36 k-points) on 4 vCPUs (AMD EPYC), summing to 1.8 min.", "r²SCAN relaxation in a fixed cell, 6 runs (cell with vacuum): from 92 s (56 atoms, 8 k-points, 8 steps) to 11 min (84 atoms, 8 k-points, 14 steps) on 16 vCPUs, summing to 24 min.", "r²SCAN single point with band energies, 3 runs (84 atoms, cell with vacuum): from 3.1 min to 7.8 min (both of those: 12 k-points, bands at 29 k-points) on 16 vCPUs, summing to 17 min.", "r²SCAN single point with band energies, 2 runs (28 atoms, bands at 1 k-point): 16 s (16 k-points) and 17 s (20 k-points) on 4 vCPUs (AMD EPYC).", "HSE06 single point with band energies (28 atoms, 16 k-points, bands at 1 k-point): 74 s on 16 vCPUs (AMD EPYC).", "HSE06 single point, 3 runs (56 atoms, cell with vacuum): from 6.6 min (4 k-points) to 15 min (6 k-points) on 16 vCPUs, summing to 32 min.", "Together these used 41 vCPU-hours.", "These runs were for 7 cuts of its faces together."]}}